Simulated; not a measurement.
{"formula": "CdZrF6", "space_group": "Fm-3m", "property": "Seebeck coefficient against doping and temperature", "of": {"carriers": "electrons"}, "method": {"name": "Boltzmann equation at a constant relaxation time, on r²SCAN's bands with spin–orbit coupling", "program": "The DFT code and BoltzTraP2 26.3.1", "known_error": "In our only tests with gaps over 1 eV in r²SCAN, on three oxides and TiCoSb, whose gaps reach 2.2 eV, it fell short of all 14 measured coefficients, typically by a third."}, "notes": ["BoltzTraP2 interpolated the bands from 94 k-points that symmetry leaves distinct, and misses further points near the edges by about 2 meV.", "Each mass is that of one parabolic band with as many electrons and the same conductivity or Seebeck coefficient.", "While one sign of carrier conducts, the coefficient depends on how the relaxation time changes with energy, and not on its length. The second set of values has scattering in proportion to the density of states, which in doped crystals missed measurements by more, nearly always falling short, and sometimes had the wrong sign.", "The highest power factor is sought among the dopings of 10¹⁷ to 10²¹ per cm³ that give the coefficient the carriers' own sign, and leave the Fermi level within 0.5 eV of the gap.", "Doping only moves the Fermi level in the static crystal's bands, which is crude at 10²¹ per cm³. Phonon drag and polarons are left out, and whether the crystal can be so doped or so heated isn't calculated.", "The remaining notes are on the crystal's structure and ground state.", "The gap of a halide in r²SCAN is typically 25 to 35% too narrow, by our tests."], "values": {"net_doping_per_cm3": [1e+18, 1e+19, 1e+20, 1e+21], "seebeck_coefficient_microvolt_per_K": {"300 K": [-447, -253, -91, -18], "600 K": [-538, -341, -159, -42], "900 K": [-598, -400, -212, -79]}, "seebeck_coefficient_with_scattering_by_density_of_states_microvolt_per_K": {"300 K": [-398, -208, -59, 25], "600 K": [-486, -290, -114, 9], "900 K": [-543, -346, -160, -21]}, "conductivity_over_relaxation_time_1e18_per_ohm_m_s": {"300 K": [0.04, 0.39, 3.8, 29], "600 K": [0.038, 0.38, 3.6, 24], "900 K": [0.033, 0.33, 3.1, 18]}, "fermi_level_above_the_conduction_band_bottom_eV": {"300 K": [-0.07, 0.0, 0.1, 0.44], "600 K": [-0.19, -0.07, 0.08, 0.39], "900 K": [-0.35, -0.17, 0.03, 0.31]}, "conductivity_mass_in_electron_masses": {"300 K": [0.71, 0.72, 0.75, 0.98], "600 K": [0.75, 0.75, 0.78, 1.2], "900 K": [0.86, 0.86, 0.91, 1.6]}, "seebeck_mass_in_electron_masses": {"300 K": [0.7, 0.7, 0.69, 0.6], "600 K": [0.7, 0.7, 0.72, 0.71], "900 K": [0.75, 0.75, 0.77, 0.91]}, "highest_power_factor_over_relaxation_time_1e10_W_per_m_K2_s": {"300 K": 3.4, "600 K": 9.3, "900 K": 16}, "doping_at_that_power_factor_per_cm3": {"300 K": 5e+19, "600 K": 2e+20, "900 K": 3e+20}, "seebeck_coefficient_at_that_power_factor_microvolt_per_K": {"300 K": -137, "600 K": -131, "900 K": -149}, "gap_of_these_bands_eV": 6.81}, "structure": {"cell": {"a": 8.463}, "sites": [["Cd", "4a", 0, 0, 0], ["Zr", "4b", 0.5, 0.5, 0.5], ["F", "24e", 0.2621, 0, 0]], "relaxed_in": "r²SCAN", "starting_structure": "a calculated one from the Open Quantum Materials Database"}, "ground_state": {"method": "r²SCAN", "program": "dft", "energy_above_hull_meV_per_atom": 37, "magnetic_order": "none"}, "notes_on_the_results": {"notes": ["The bands have a gap of 6.81 eV, against a gap of 6.84 eV without spin–orbit coupling.", "Within 0.3 eV of their bottom, the conduction bands have minima at Γ (one valley)."]}, "run_times": {"this_property": ["r²SCAN+SOC single point with band energies, 2 runs (8 atoms, 4×4×4 k-mesh): 14 s (bands at 20 k-points) and 14 s (bands at 16 k-points) on 4 vCPUs (Intel Xeon).", "r²SCAN+SOC single point with band energies (8 atoms, 4×4×4 k-mesh, bands at 98 k-points): 13 s on 16 vCPUs (Intel Xeon).", "BoltzTraP2, band interpolation and Boltzmann transport (8 atoms, 15 bands, 94 irreducible k-points): 10 s on 4 vCPUs (AMD EPYC).", "BoltzTraP2, band interpolation and search for valleys (8 atoms, 15 bands, 94 irreducible k-points): 2 s on 4 vCPUs (AMD EPYC).", "Together these used 6.1 vCPU-minutes."]}}